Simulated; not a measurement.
{"formula": "Mg3MoO6", "space_group": "R-3", "property": "Seebeck coefficient against doping and temperature", "of": {"carriers": "holes"}, "method": {"name": "Boltzmann equation at a constant relaxation time, on r²SCAN's bands with spin–orbit coupling", "program": "The DFT code and BoltzTraP2 26.3.1", "known_error": "In our only tests with gaps over 1 eV in r²SCAN, on three oxides and TiCoSb, whose gaps reach 2.2 eV, it fell short of all 14 measured coefficients, typically by a third."}, "notes": ["BoltzTraP2 interpolated the bands from 141 k-points that symmetry leaves distinct, and misses further points near the edges by about 2 meV.", "Each mass is that of one parabolic band with as many holes and the same conductivity or Seebeck coefficient.", "The values without an axis are for grains of all orientations side by side.", "While one sign of carrier conducts, the coefficient depends on how the relaxation time changes with energy, and not on its length. The second set of values has scattering in proportion to the density of states, which in doped crystals missed measurements by more, nearly always falling short, and sometimes had the wrong sign.", "Doping only moves the Fermi level in the static crystal's bands, which is crude at 10²¹ per cm³. Phonon drag and polarons are left out, and whether the crystal can be so doped or so heated isn't calculated.", "The remaining notes are on the crystal's structure and ground state.", "The gap in r²SCAN is typically 20 to 30% too narrow, by our tests."], "caution": "Some of these results are doubtful; see the notes after them.", "values": {"net_doping_per_cm3": [1e+18, 1e+19, 1e+20, 1e+21], "seebeck_coefficient_microvolt_per_K": {"300 K": [775, 577, 378, 177], "600 K": [814, 616, 417, 216], "900 K": [848, 649, 451, 252]}, "seebeck_coefficient_with_scattering_by_density_of_states_microvolt_per_K": {"300 K": [756, 558, 361, 169], "600 K": [800, 602, 403, 201], "900 K": [823, 625, 426, 226]}, "seebeck_coefficient_by_axis_microvolt_per_K": {"a": {"300 K": [788, 589, 391, 187], "600 K": [822, 623, 425, 222], "900 K": [854, 655, 457, 258]}, "c": {"300 K": [757, 558, 360, 160], "600 K": [800, 602, 404, 203], "900 K": [836, 638, 439, 241]}}, "conductivity_over_relaxation_time_1e18_per_ohm_m_s": {"300 K": [0.0042, 0.042, 0.42, 4.4], "600 K": [0.0039, 0.039, 0.39, 3.8], "900 K": [0.0032, 0.032, 0.32, 3.1]}, "conductivity_over_relaxation_time_by_axis_1e18_per_ohm_m_s": {"a": {"300 K": [0.0037, 0.038, 0.38, 4.1], "600 K": [0.0038, 0.038, 0.38, 3.8], "900 K": [0.0032, 0.032, 0.32, 3.1]}, "c": {"300 K": [0.0051, 0.051, 0.51, 5.0], "600 K": [0.0042, 0.042, 0.42, 3.9], "900 K": [0.0032, 0.032, 0.32, 3.1]}}, "fermi_level_below_the_valence_band_top_eV": {"300 K": [-0.17, -0.11, -0.05, 0.02], "600 K": [-0.39, -0.27, -0.15, -0.02], "900 K": [-0.62, -0.44, -0.26, -0.08]}, "conductivity_mass_in_electron_masses": {"300 K": [6.7, 6.7, 6.7, 6.4], "600 K": [7.2, 7.2, 7.2, 7.4], "900 K": [8.7, 8.7, 8.8, 9.1]}, "seebeck_mass_in_electron_masses": {"300 K": [8.9, 8.9, 8.8, 7.8], "600 K": [6.0, 6.0, 6.0, 5.5], "900 K": [5.2, 5.2, 5.2, 5.0]}, "highest_power_factor_over_relaxation_time_1e10_W_per_m_K2_s": {"300 K": 14, "600 K": 18, "900 K": 20}, "doping_at_that_power_factor_per_cm3": {"300 K": 1e+21, "600 K": 1e+21, "900 K": 1e+21}, "seebeck_coefficient_at_that_power_factor_microvolt_per_K": {"300 K": 177, "600 K": 216, "900 K": 252}, "gap_of_these_bands_eV": 2.8}, "structure": {"cell": {"a": 8.607, "c": 10.115}, "sites": [["Mg", "18f", 0.0429, 0.2701, 0.2063], ["Mo", "3a", 0, 0, 0], ["Mo", "3b", 0, 0, 0.5], ["O", "18f", 0.0214, 0.1865, 0.8861], ["O", "18f", 0.0241, 0.1975, 0.3971]], "relaxed_in": "r²SCAN", "starting_structure": "a calculated one from the Alexandria database"}, "ground_state": {"method": "r²SCAN", "program": "dft", "energy_above_hull_meV_per_atom": 61, "magnetic_order": "none"}, "notes_on_the_results": {"notes": ["The holes are so heavy that they may hop rather than move in bands, which the calculation assumes.", "The bands have a gap of 2.80 eV, against a gap of 2.81 eV without spin–orbit coupling.", "Within 0.3 eV of their top, the valence bands have maxima at the zone-boundary point k = (0, 1, 0.5) (one valley), at a point near k = (0.52, −0.18, 0.1) (6 valleys, 0.19 eV lower), at Γ (one valley, 0.25 eV lower) and at a point near k = (0.05, 0.5, 0) (6 valleys, 0.27 eV lower). Here k is in the reciprocal axes of the conventional cell. Valleys with a barrier of under 15 meV between them count as one.", "The highest power factor is sought among the dopings of 10¹⁷ to 10²¹ per cm³ that give the coefficient the carriers' own sign, and leave the Fermi level within 0.5 eV of the gap. At 300, 600 and 900 K it is still rising at one of those limits.", "The remaining notes are on the crystal's structure and ground state.", "Another structure of this formula, one from Alexandria in space group R3, lies 17 meV per atom below the crystal."]}, "run_times": {"this_property": ["r²SCAN+SOC single point with band energies, 2 runs (20 atoms, 54 k-points): 16 s (bands at 35 k-points) and 47 s (bands at 146 k-points) on 16 vCPUs (AMD EPYC).", "BoltzTraP2, band interpolation and Boltzmann transport (20 atoms, 20 bands, 141 irreducible k-points): 5 s on 4 vCPUs (AMD EPYC).", "BoltzTraP2, band interpolation and search for valleys (20 atoms, 20 bands, 141 irreducible k-points): 2 s on 4 vCPUs (AMD EPYC).", "Together these used 17 vCPU-minutes."]}}